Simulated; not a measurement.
{"formula": "La4Te3S", "space_group": "R-3m", "property": "Bader charges", "method": {"name": "r²SCAN+rVV10, with Bader's analysis of the density", "program": "our DFT code", "known_error": "In our tests on over 100 crystals, our DFT code's and VASP's mean charges of an element differed by 0.01 e in the median, and by about 0.3 e at most, in perchlorates, where our DFT code's match a calculation with all the electrons."}, "notes": ["Sites are numbered by element in the order of the structure's list, and are given only where an element's atoms differ by 0.05 e or more.", "A Bader charge is not an oxidation state: in a salt it's usually smaller, and in an alloy it also counts how the atoms share the space.", "Our own script averages the atoms' charges, and gives any maximum of the density on a bond between two like atoms of a non-metal or metalloid to those atoms.", "Electrons between the atoms, as in an electride, count as an atom's unless the density has a maximum there.", "The values leave out spin–orbit coupling."], "structure": {"cell": {"a": 4.423, "c": 44.586}, "sites": [["La", "6c", 0, 0, 0.133], ["La", "6c", 0, 0, 0.376], ["Te", "3a", 0, 0, 0], ["Te", "6c", 0, 0, 0.2458], ["S", "3b", 0, 0, 0.5]], "relaxed_in": "r²SCAN+rVV10", "starting_structure": "a calculated one from the Alexandria database"}, "values": {"mean_charges_e": {"La": 1.49, "Te": -1.45, "S": -1.62}, "charges_of_unlike_sites_e": {"Te1": -1.52, "Te2": -1.42}, "mean_basin_volumes_Å3": {"La": 24.4, "Te": 41.8, "S": 29.1}}, "ground_state": {"method": "r²SCAN+rVV10", "program": "our DFT code", "energy_above_hull_meV_per_atom": 16, "magnetic_order": "none"}, "run_times": {"this_property": ["Our DFT code, r²SCAN+rVV10 single point with Bader charges (8 atoms, 432 k-points): 42 s on 4 vCPUs (AMD EPYC)."]}}